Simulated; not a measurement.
{"formula": "KMgH3", "space_group": "Pm-3m", "property": "Seebeck coefficient against doping and temperature", "of": {"carriers": "holes"}, "method": {"name": "Boltzmann equation at a constant relaxation time, on HSE06's bands with spin–orbit coupling, as our own script fitted them to its levels and r²SCAN's", "program": "The DFT code and BoltzTraP2 26.3.1", "known_error": "In our only tests with gaps over 1 eV in r²SCAN, on three oxides and TiCoSb, whose gaps reach 2.2 eV, it fell short of all 14 measured coefficients, typically by a third."}, "notes": ["BoltzTraP2 interpolated the bands from 99 k-points that symmetry leaves distinct, and misses further points near the edges by about 1 meV.", "Each mass is that of one parabolic band with as many holes and the same conductivity or Seebeck coefficient.", "While one sign of carrier conducts, the coefficient depends on how the relaxation time changes with energy, and not on its length. The second set of values has scattering in proportion to the density of states, which in doped crystals missed measurements by more, nearly always falling short, and sometimes had the wrong sign.", "Doping only moves the Fermi level in the static crystal's bands, which is crude at 10²¹ per cm³. Phonon drag and polarons are left out, and whether the crystal can be so doped or so heated isn't calculated.", "The remaining notes are on the crystal's structure and ground state.", "The gap in r²SCAN is typically 20 to 30% too narrow, by our tests."], "caution": "Some of these results are doubtful; see the notes after them.", "values": {"net_doping_per_cm3": [1e+18, 1e+19, 1e+20, 1e+21], "seebeck_coefficient_microvolt_per_K": {"300 K": [557, 360, 174, 52], "600 K": [651, 453, 260, 101], "900 K": [708, 510, 314, 141]}, "seebeck_coefficient_with_scattering_by_density_of_states_microvolt_per_K": {"300 K": [504, 308, 131, 27], "600 K": [596, 398, 207, 57], "900 K": [648, 450, 256, 87]}, "conductivity_over_relaxation_time_1e18_per_ohm_m_s": {"300 K": [0.04, 0.4, 4.0, 36], "600 K": [0.039, 0.38, 3.8, 35], "900 K": [0.037, 0.37, 3.6, 34]}, "fermi_level_below_the_valence_band_top_eV": {"300 K": [-0.1, -0.04, 0.03, 0.2], "600 K": [-0.26, -0.14, -0.01, 0.19], "900 K": [-0.44, -0.26, -0.08, 0.17]}, "conductivity_mass_in_electron_masses": {"300 K": [0.7, 0.7, 0.71, 0.78], "600 K": [0.73, 0.73, 0.74, 0.8], "900 K": [0.77, 0.77, 0.78, 0.83]}, "seebeck_mass_in_electron_masses": {"300 K": [1.6, 1.6, 1.6, 1.8], "600 K": [1.7, 1.7, 1.7, 1.8], "900 K": [1.8, 1.8, 1.8, 1.9]}, "highest_power_factor_over_relaxation_time_1e10_W_per_m_K2_s": {"300 K": 13, "600 K": 37, "900 K": 67}, "doping_at_that_power_factor_per_cm3": {"300 K": 2e+20, "600 K": 6e+20, "900 K": 1e+21}, "seebeck_coefficient_at_that_power_factor_microvolt_per_K": {"300 K": 128, "600 K": 126, "900 K": 141}, "gap_of_these_bands_eV": 3.56}, "structure": {"cell": {"a": 3.992}, "sites": [["K", "1a", 0, 0, 0], ["Mg", "1b", 0.5, 0.5, 0.5], ["H", "3c", 0, 0.5, 0.5]], "relaxed_in": "r²SCAN", "starting_structure": "a measured one from the Crystallography Open Database"}, "ground_state": {"method": "r²SCAN", "program": "dft", "energy_above_hull_meV_per_atom": 0, "magnetic_order": "none"}, "notes_on_the_results": {"notes": ["The bands are r²SCAN's, corrected by a fit to HSE06's own levels at 58 k-points. Near the edges the fit misses a point that is left out of it by about 1 meV, on average.", "The bands have a gap of 3.56 eV, against a gap of 3.20 eV in r²SCAN with spin–orbit coupling.", "Within 0.3 eV of their top, the valence bands have maxima at X (3 valleys). Valleys with a barrier of under 15 meV between them count as one.", "The highest power factor is sought among the dopings of 10¹⁷ to 10²¹ per cm³ that give the coefficient the carriers' own sign, and leave the Fermi level within 0.5 eV of the gap. At 900 K it is still rising at one of those limits.", "The remaining notes are on the crystal's structure and ground state.", "Learned potentials relaxed some other structures of this formula and put them higher, and DFT didn't calculate them, so one may still be lower."]}, "run_times": {"this_property": ["r²SCAN+SOC single point with band energies, 4 runs (5 atoms, 128 k-points): from 6 s (bands at 10 k-points) to 12 s (bands at 76 k-points) on 4 vCPUs (AMD EPYC), summing to 35 s.", "Gaussian-process model of a hybrid's correction to the bands, 3 runs: 1 s each on 4 vCPUs (AMD EPYC), summing to 3 s.", "HSE06+SOC single point with band energies, 2 runs (5 atoms, 5×5×5 k-mesh, light settings): 14 s (bands at 20 k-points) and 17 s (bands at 28 k-points) on 16 vCPUs (AMD EPYC).", "BoltzTraP2, band interpolation and Boltzmann transport (5 atoms, 3 bands, 99 irreducible k-points): 4 s on 4 vCPUs (AMD EPYC).", "BoltzTraP2, band interpolation and search for valleys (5 atoms, 3 bands, 99 irreducible k-points): 3 s on 4 vCPUs (AMD EPYC).", "Together these used 11 vCPU-minutes."]}}